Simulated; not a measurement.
{"formula": "CuMg31O32", "space_group": "P4/mmm", "property": "electric field gradients and quadrupole couplings", "method": {"name": "r²SCAN+U (U = 3 eV on Cu)", "program": "dft", "known_error": "In our tests on 74 crystals, none a known magnet or with a U, 83 quadrupole couplings lay typically 10% from the measured ones, but small ones can be far off, and in four salts with nearly degenerate d orbitals Fe's Mössbauer splittings were mostly 1.6 to 3 times too large."}, "notes": ["The gradients are for atoms at rest. Vzz is the tensor's principal value of largest size. A coupling is the size of eQVzz/h, for the isotope's tabulated quadrupole moment Q (Stone, IAEA, INDC(NDS)-0833, 2021). A site's number counts its element's sites in the structure's order.", "The gradients are those of the magnetic state, whose order, uneven filling of the orbitals or slight distortion can give a site a gradient or an asymmetry that the structure's symmetry forbids. Where it makes a site's atoms differ, the largest is given. An NQR line leaves out the hyperfine field of that order, which would split it.", "The remaining notes are on the crystal's structure and ground state.", "In our tests on ten oxides and oxychlorides of divalent Cu, the gap in r²SCAN with a U missed measured ones by 0.4 eV on average, and was from 1.0 too narrow to 0.4 too wide.", "r²SCAN+U can choose the wrong magnetic order, or give one to a crystal that really has none.", "With a U, an order of the d orbitals can distort a crystal far more than it really does."], "caution": "Some of these results are doubtful; see the notes after them.", "structure": {"cell": {"a": 8.427, "c": 8.378}, "sites": [["Cu", "1a", 0, 0, 0], ["Mg", "1b", 0, 0, 0.5], ["Mg", "1c", 0.5, 0.5, 0], ["Mg", "1d", 0.5, 0.5, 0.5], ["Mg", "2e", 0, 0.5, 0.5], ["Mg", "2f", 0, 0.5, 0], ["Mg", "4j", 0.2496, 0.2496, 0], ["Mg", "4k", 0.2498, 0.2498, 0.5], ["Mg", "8s", 0.2508, 0, 0.2482], ["Mg", "8t", 0.2501, 0.5, 0.2498], ["O", "2g", 0, 0, 0.2428], ["O", "2h", 0.5, 0.5, 0.2505], ["O", "4i", 0, 0.5, 0.2513], ["O", "4l", 0.2569, 0, 0], ["O", "4m", 0.2479, 0, 0.5], ["O", "4n", 0.2507, 0.5, 0], ["O", "4o", 0.2498, 0.5, 0.5], ["O", "8r", 0.2496, 0.2496, 0.25]], "relaxed_in": "r²SCAN+U (U = 3 eV on Cu)", "starting_structure": "a guess, made by putting other elements into another crystal's structure, and relaxing or resizing it with learned potentials"}, "values": {"sites": {"Cu": {"Vzz_1e21_V_per_m2": 27.1, "asymmetry": 0.0, "Vzz_axis": "along c (towards a neighbouring O)", "isotope": "63Cu", "quadrupole_coupling_size_MHz": 144, "highest_NQR_line_MHz": 72.0}, "Mg1": {"Vzz_1e21_V_per_m2": 1.28, "asymmetry": 0.0, "isotope": "25Mg", "quadrupole_coupling_size_MHz": 6.14, "highest_NQR_line_MHz": 1.84}, "Mg2": {"Vzz_1e21_V_per_m2": 0.0}, "Mg3": {"Vzz_1e21_V_per_m2": -0.24, "asymmetry": 0.0, "isotope": "25Mg", "quadrupole_coupling_size_MHz": 1.17, "highest_NQR_line_MHz": 0.35}, "Mg4": {"Vzz_1e21_V_per_m2": -0.42, "asymmetry": 0.98, "isotope": "25Mg", "quadrupole_coupling_size_MHz": 2.03, "highest_NQR_line_MHz": 0.539}, "Mg5": {"Vzz_1e21_V_per_m2": -0.68, "asymmetry": 0.12, "isotope": "25Mg", "quadrupole_coupling_size_MHz": 3.26, "highest_NQR_line_MHz": 0.975}, "Mg6": {"Vzz_1e21_V_per_m2": 0.174, "asymmetry": 0.7, "isotope": "25Mg", "quadrupole_coupling_size_MHz": 0.839, "highest_NQR_line_MHz": 0.233}, "Mg7": {"Vzz_1e21_V_per_m2": -0.164, "asymmetry": 0.35, "isotope": "25Mg", "quadrupole_coupling_size_MHz": 0.79, "highest_NQR_line_MHz": 0.232}, "Mg8": {"Vzz_1e21_V_per_m2": 0.181, "asymmetry": 0.82, "isotope": "25Mg", "quadrupole_coupling_size_MHz": 0.87, "highest_NQR_line_MHz": 0.237}, "Mg9": {"Vzz_1e21_V_per_m2": -0.195, "asymmetry": 0.35, "isotope": "25Mg", "quadrupole_coupling_size_MHz": 0.936, "highest_NQR_line_MHz": 0.274}, "O1": {"Vzz_1e21_V_per_m2": 4.59, "asymmetry": 0.0, "isotope": "17O", "quadrupole_coupling_size_MHz": 2.84, "highest_NQR_line_MHz": 0.851}, "O2": {"Vzz_1e21_V_per_m2": -0.145, "asymmetry": 0.0, "isotope": "17O", "quadrupole_coupling_size_MHz": 0.09, "highest_NQR_line_MHz": 0.027}, "O3": {"Vzz_1e21_V_per_m2": -0.132, "asymmetry": 0.83, "isotope": "17O", "quadrupole_coupling_size_MHz": 0.081, "highest_NQR_line_MHz": 0.022}, "O4": {"Vzz_1e21_V_per_m2": 1.63, "asymmetry": 0.16, "isotope": "17O", "quadrupole_coupling_size_MHz": 1.01, "highest_NQR_line_MHz": 0.302}, "O5": {"Vzz_1e21_V_per_m2": -0.26, "asymmetry": 0.43, "isotope": "17O", "quadrupole_coupling_size_MHz": 0.164, "highest_NQR_line_MHz": 0.048}, "O6": {"Vzz_1e21_V_per_m2": 0.076, "asymmetry": 0.77, "isotope": "17O", "quadrupole_coupling_size_MHz": 0.047, "highest_NQR_line_MHz": 0.013}, "O7": {"Vzz_1e21_V_per_m2": -0.125, "asymmetry": 0.61, "isotope": "17O", "quadrupole_coupling_size_MHz": 0.077, "highest_NQR_line_MHz": 0.022}, "O8": {"Vzz_1e21_V_per_m2": -0.123, "asymmetry": 0.7, "isotope": "17O", "quadrupole_coupling_size_MHz": 0.076, "highest_NQR_line_MHz": 0.021}}}, "ground_state": {"method": "r²SCAN+U", "program": "dft", "energy_above_hull_meV_per_atom": 7, "magnetic_order": "ferromagnetic", "kind_of_order_is_decided_in_this_method": false}, "notes_on_the_results": {"notes": ["By Löwdin's projections, Cu's d orbitals hold 9.29 electrons, and dxy + dx²−y² − (dxz + dyz)/2 − dz² is +0.69, with z along the axis of Vzz. These counts move charge from anions to cations, so they compare only between sites with like neighbours, and to about 0.03 electron. A positive imbalance makes Vzz more positive, but uneven p orbitals, which aren't counted, often outweigh it.", "At Mg2, Vzz is under 0.005 in size, and is counted as zero.", "Where the asymmetry is near 1, Vzz's sign and axis say little.", "The remaining notes are on the crystal's structure and ground state.", "The crystal's relaxation began in space group Pm-3m with 64 atoms in the primitive cell, and didn't keep that symmetry.", "The magnetic order is undecided, since the lowest states are too close to rank with confidence. The spins lie 8.4 Å or more apart and hardly couple, so they would be paramagnetic at all but the lowest temperatures.", "The electrons with a U may settle in several states, and this is the lowest that a search found in this cell."]}, "run_times": {"this_property": ["r²SCAN+U single point with electric field gradients (64 atoms, 150 k-points, spin-polarised): 2.7 min on 16 vCPUs (Intel Xeon).", "r²SCAN+U single point (64 atoms, 150 k-points, spin-polarised): 2.3 min on 16 vCPUs (Intel Xeon).", "Together these used 79 vCPU-minutes."]}}